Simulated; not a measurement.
{"material": "amorphous Zr₆₇Ta₃₃ oxide", "nominal_atomic_percent": {"O": 68.4, "Ta": 10.43, "Zr": 21.17}, "how_its_cells_were_made": "The learned potential PET-MAD-S 1.6 cooled 6 melts of about 99 atoms (starting temperature 4300 to 4500 K) at 95 to 98 K/ps, with its pressure corrected to DFT's, to 45% of their starting temperature, and then to 300 K in a few ps. VASP, in r²SCAN+rVV10 without spin, then relaxed each glass's atoms and volume at 0 K. Springs kept the hot anions from pairing. So fast a quench leaves more disorder than a real glass has, and the composition may really crystallise or unmix.", "cell": "Number 1 of 6. One cell's values scatter about the glass's.", "atoms_in_the_cell": {"O": 67, "Ta": 10, "Zr": 21}, "structure": {"method": "A learned potential's quench, last relaxed in r²SCAN+rVV10 by our DFT code.", "cubic_cell_side_angstrom": 10.89, "positions_angstrom": {"O": [[5.21, 3.94, 5.74], [5.39, 9.17, 4.33], [10.43, 9.63, 10.69], [10.02, 4.66, 4.78], [9.23, 7.0, 7.73], [1.19, 0.43, 1.62], [1.51, 6.71, 9.45], [5.26, 3.33, 0.22], [8.28, 7.57, 10.7], [1.23, 6.64, 6.38], [4.35, 6.81, 4.76], [6.88, 6.81, 8.32], [3.95, 8.83, 7.16], [7.43, 0.23, 3.66], [7.02, 5.16, 10.84], [7.28, 1.59, 8.26], [8.53, 3.0, 3.1], [0.29, 8.71, 8.41], [2.13, 8.08, 3.83], [9.73, 1.18, 4.63], [2.43, 9.04, 1.22], [5.11, 3.12, 8.41], [8.85, 9.16, 5.69], [2.51, 2.74, 1.14], [5.07, 0.34, 8.16], [4.44, 6.19, 7.58], [0.16, 3.55, 0.11], [2.66, 6.36, 0.93], [3.16, 10.36, 3.73], [0.22, 7.49, 0.74], [4.78, 10.56, 1.49], [1.26, 2.75, 8.94], [3.38, 8.97, 9.65], [1.43, 10.75, 9.48], [10.61, 8.93, 2.85], [7.02, 7.11, 5.43], [8.49, 10.01, 8.8], [8.23, 4.11, 8.81], [8.2, 2.95, 0.54], [2.74, 1.58, 7.24], [6.77, 5.75, 2.97], [9.6, 5.63, 1.65], [7.63, 2.93, 5.94], [6.06, 1.8, 2.25], [3.84, 1.8, 3.03], [3.15, 4.47, 9.86], [7.78, 8.34, 2.87], [0.1, 4.84, 7.7], [4.08, 4.73, 2.41], [1.32, 4.98, 2.53], [8.98, 10.55, 1.77], [6.52, 9.17, 7.51], [3.31, 1.51, 9.99], [2.71, 4.22, 7.03], [5.17, 0.96, 5.46], [6.68, 0.96, 10.66], [10.58, 2.77, 6.46], [2.61, 5.01, 4.63], [0.58, 10.58, 4.35], [4.8, 7.53, 2.26], [2.24, 10.25, 6.26], [4.92, 6.96, 10.44], [5.88, 9.33, 10.09], [1.46, 2.7, 4.66], [10.13, 1.41, 9.75], [10.04, 5.63, 9.81], [10.62, 0.25, 7.18]], "Ta": [[0.32, 6.79, 7.99], [10.3, 10.58, 8.9], [9.19, 2.95, 5.0], [3.12, 3.07, 8.58], [7.86, 8.04, 6.79], [4.05, 5.29, 6.02], [6.32, 7.47, 3.61], [1.52, 9.88, 2.82], [8.14, 6.1, 9.58], [6.69, 10.71, 9.03]], "Zr": [[0.61, 5.51, 0.71], [5.04, 7.85, 8.57], [6.86, 2.97, 9.86], [1.25, 1.66, 10.81], [9.28, 10.18, 3.97], [0.84, 4.5, 5.8], [4.33, 5.23, 0.38], [5.92, 2.2, 6.74], [2.91, 6.4, 2.99], [4.38, 1.67, 1.0], [7.9, 1.34, 1.83], [1.0, 1.03, 5.84], [2.61, 3.34, 3.1], [8.03, 4.62, 1.86], [3.11, 10.59, 8.08], [3.48, 8.9, 5.17], [4.42, 8.78, 0.65], [10.24, 3.56, 9.11], [5.32, 0.32, 3.62], [1.36, 8.6, 10.33], [9.41, 8.56, 1.2]]}}, "density": {"method": "The volume that VASP's r²SCAN+rVV10 gave after the learned potential's quench.", "known_error": "It was 4% from the measured density (root mean square) in 45 oxide glasses and dense films.", "g_per_cm3": 6.17}, "thermal_conductivity": {"method": "Calculated by the harmonic theory of Allen and Feldman, in r²SCAN+rVV10 without spin, by our plane-wave PAW DFT code. That relaxed the cell's atoms again at its volume, to 0.003 eV/Å, and found its force constants by perturbation theory, at 500 eV and Γ. They were interpolated to 4×4×4 wavevectors, with the long-ranged forces of the Born charges. A mode's diffusivity sums its couplings to the others by the heat flux, and we gave that sum's delta function a Gaussian's standard deviation of 1.1 meV, which is four spacings of the lower half of the modes. The modes have Bose–Einstein statistics, and the structure is frozen at every temperature. Anharmonicity, the long free paths of sound waves, any electrons' heat and a film's interfaces are left out.", "known_error": "It usually reads low, and it failed its check on films. For about 55 bulk oxide glasses at room temperature, it gave a median 0.8 of the measured value, and 0.65 to 1.1 for eight in ten. About a quarter of those were measured as diffusivities, which we multiplied by our own heat capacities. For 19 oxide and nitride films the median was 0.8 too, but that range was 0.5 to 1.6, and it predicted the changes between one laboratory's films no better than assuming none. In–Zn and In–Ga–Zn oxides read 0.45 to 0.75, and no oxide of Hf or Zr could be checked. Other temperatures are nearly unchecked, and the cold values can be much lower still, as Si₃N₄'s was at 100 K.", "at_300_k_w_per_m_k": 0.896, "along_x_y_and_z_at_300_k_w_per_m_k": [0.832, 0.941, 0.915], "by_temperature_w_per_m_k": {"100 K": 0.428, "150 K": 0.605, "200 K": 0.735, "250 K": 0.829, "300 K": 0.896, "400 K": 0.981, "500 K": 1.03, "600 K": 1.06}}, "dielectric_response": {"method": "Perturbation theory in r²SCAN+rVV10 by our DFT code, on a shifted 2×2×2 mesh, with the ions' part from the harmonic modes at Γ. One soft mode can dominate that part in a cell.", "known_error": "These weren't themselves checked against measurements. In 356 oxide cells both constants were a median 2% above those of a method in VASP, whose static constant erred by about 25% against measured oxides. That one was 1.6 to 1.8 times too high for five of nine films with much La or Zr, and only 0.4 to 0.6 of the four highest measured constants, those of Nb₂O₅, SrTa₂O₆, LaLuO₃ and a bismuth borate.", "electronic_dielectric_constant": 4.48, "static_dielectric_constant": 19.5, "mean_born_charges_e": {"O": -2.55, "Ta": 6.08, "Zr": 5.23}}, "run_times": ["r²SCAN+rVV10 relaxation, perturbation theory with a field and Allen–Feldman sums in our DFT code (98 atoms): 505 s on 16 vCPUs (AMD EPYC)."]}